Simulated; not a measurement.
{"formula": "C38H28N2O8", "space_group": "P-1", "property": "Bader charges", "method": {"name": "r²SCAN+rVV10, with Bader's analysis of the density", "program": "our DFT code", "known_error": "In our tests on over 100 crystals, our DFT code's and VASP's mean charges of an element differed by 0.01 e in the median, and by about 0.3 e at most, in perchlorates, where our DFT code's match a calculation with all the electrons."}, "notes": ["Sites are numbered by element in the order of the structure's list, and are given only where an element's atoms differ by 0.05 e or more.", "A Bader charge is not an oxidation state: in a salt it's usually smaller, and in an alloy it also counts how the atoms share the space.", "Our own script averages the atoms' charges, and gives any maximum of the density on a bond between two like atoms of a non-metal or metalloid to those atoms.", "The remaining notes are on the crystal's structure and ground state.", "In a crystal of molecules, the gap in r²SCAN+rVV10 was typically 35 to 45% narrower than by G₀W₀ in our tests."], "structure": {"cell": {"a": 6.463, "b": 7.933, "c": 15.281, "alpha": 96.17, "beta": 101.5, "gamma": 102.23}, "sites": [["C", "2i", 0.0211, 0.1303, 0.1961], ["C", "2i", 0.0556, 0.4466, 0.193], ["C", "2i", 0.1008, 0.9892, 0.2206], ["C", "2i", 0.1404, 0.3017, 0.2291], ["C", "2i", 0.2338, 0.5665, 0.4439], ["C", "2i", 0.1897, 0.2735, 0.6512], ["C", "2i", 0.2205, 0.2697, 0.9911], ["C", "2i", 0.2473, 0.162, 0.5887], ["C", "2i", 0.3047, 0.0184, 0.2783], ["C", "2i", 0.2968, 0.1308, 0.0211], ["C", "2i", 0.3406, 0.3316, 0.2923], ["C", "2i", 0.3265, 0.4367, 0.6872], ["C", "2i", 0.4223, 0.1881, 0.3139], ["C", "2i", 0.4247, 0.6163, 0.4043], ["C", "2i", 0.4579, 0.3095, 0.8979], ["C", "2i", 0.476, 0.5071, 0.3369], ["C", "2i", 0.4367, 0.2194, 0.5601], ["C", "2i", 0.4603, 0.0761, 0.9863], ["C", "2i", 0.4571, 0.8285, 0.0762], ["H", "2i", 0.0088, 0.8568, 0.194], ["H", "2i", 0.0018, 0.6187, 0.547], ["H", "2i", 0.1345, 0.8903, 0.8507], ["H", "2i", 0.0382, 0.2344, 0.6719], ["H", "2i", 0.0907, 0.3114, 0.0163], ["H", "2i", 0.1882, 0.5045, 0.8904], ["H", "2i", 0.144, 0.033, 0.5614], ["H", "2i", 0.2262, 0.0669, 0.0709], ["H", "2i", 0.2828, 0.5229, 0.7367], ["H", "2i", 0.3706, 0.9085, 0.2958], ["H", "2i", 0.3296, 0.8595, 0.1067], ["H", "2i", 0.4218, 0.7889, 0.6388], ["H", "2i", 0.4804, 0.1387, 0.5084], ["H", "2i", 0.5198, 0.3826, 0.8488], ["O", "2i", 0.1189, 0.4054, 0.4189], ["O", "2i", 0.1328, 0.6085, 0.8675], ["O", "2i", 0.1507, 0.6008, 0.2139], ["O", "2i", 0.1901, 0.6721, 0.499], ["N", "2i", 0.2978, 0.3576, 0.93]], "relaxed_in": "r²SCAN+rVV10", "starting_structure": "a measured one from the Crystallography Open Database"}, "values": {"mean_charges_e": {"C": 0.21, "H": 0.16, "O": -1.24, "N": -1.33}, "charges_of_unlike_sites_e": {"C1": -0.05, "C2": 1.64, "C3": -0.05, "C4": -0.01, "C5": 1.65, "C6": -0.03, "C7": 0.54, "C8": -0.02, "C9": -0.05, "C10": -0.02, "C11": 0.01, "C12": -0.03, "C13": -0.03, "C14": 0.0, "C15": 0.55, "C16": 0.01, "C17": -0.03, "C18": 0.0, "C19": -0.02, "H1": 0.08, "H2": 0.66, "H3": 0.08, "H4": 0.08, "H5": 0.08, "H6": 0.64, "H7": 0.06, "H8": 0.09, "H9": 0.06, "H10": 0.09, "H11": 0.09, "H12": 0.09, "H13": 0.08, "H14": 0.11}, "mean_basin_volumes_Å3": {"C": 10.3, "H": 5.6, "O": 16.9, "N": 14.3}}, "ground_state": {"method": "r²SCAN+rVV10", "program": "our DFT code", "energy_above_hull_meV_per_atom": 195, "magnetic_order": "none"}, "notes_on_the_results": {"notes": ["The basins leave out 4% of the cell, where the density is under 0.001 electrons per bohr³.", "The remaining notes are on the crystal's structure and ground state.", "Its volume ends 8% smaller than in the measured structure from which it began. The calculation leaves out thermal and zero-point expansion."]}, "run_times": {"this_property": ["Our DFT code, r²SCAN+rVV10 single point with Bader charges (76 atoms, 60 k-points): 91 s on 16 vCPUs (Intel Xeon)."]}}